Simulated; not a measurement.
{"formula": "YTi2", "space_group": "Cmcm", "property": "magnetic ground state among collinear orders", "method": {"name": "r²SCAN", "program": "dft", "known_error": "On metals with no moment on V to Ni or in an f shell in our tests, it told rightly whether a magnet has a net moment or is an antiferromagnet in 4 of 7, gave moments to 7 of 18 that have no magnetic order, and made weak magnets' moments several times too large. Its competing phases and elements may have used any of our builds. Put on one zero, their energies agreed within 0.13 meV per atom in nine of ten, but about one magnetic run in fifty ended in another state."}, "notes": ["The moments are spins alone, and a site's is that within a sphere whose radius is about 0.4 of its atom's shortest bond.", "r²SCAN can give a metal moments that are too large, or that the real one lacks, and can choose the wrong order."], "caution": "Some of these results are doubtful; see the notes after them.", "structure": {"cell": {"a": 10.768, "b": 5.184, "c": 4.85}, "sites": [["Y", "4c", 0, 0.2286, 0.25], ["Ti", "8g", 0.1976, 0.6914, 0.25]], "relaxed_in": "r²SCAN", "starting_structure": "a calculated one from the Open Quantum Materials Database"}, "values": {"magnetic_order": "antiferromagnetic", "kind_of_order_is_decided_in_this_method": true, "net_moment_μB_per_formula_unit": 0.0, "site_moments_μB": {"Ti": [0.78, -0.78]}, "list_of_orders": [{"order": "the ground state's order (spins opposed in none of the Ti–Ti pairs at 2.74 Å, all at 2.83 Å and all at 4.26 Å)", "energy_meV_per_magnetic_atom": -40}, {"order": "spins opposed in all of the Ti–Ti pairs at 2.74 Å, none at 2.83 Å and none at 4.26 Å (0.6 μB on Ti)", "energy_meV_per_magnetic_atom": -22}, {"order": "spins opposed in all of the Ti–Ti pairs at 2.74 Å, all at 2.83 Å and all at 4.26 Å (0.4 μB on Ti)", "energy_meV_per_magnetic_atom": -1.4}, {"order": "parallel spins (0.1 μB on Ti)", "energy_meV_per_magnetic_atom": 0}]}, "ground_state": {"method": "r²SCAN", "program": "dft", "energy_above_hull_meV_per_atom": 144}, "notes_on_the_results": {"notes": ["By their coarse meshes of k-points, the list's energies can be several meV off.", "Spins are parallel out to 2.74 Å, and opposed in all of the Ti–Ti pairs at 2.83 Å and in all at 3.13 Å.", "This is the lowest state found from 19 collinear starts. The list's distances and energies, per Ti, are from rougher runs with fewer k-points, on one structure close to the final one. With the two compared states relaxed and with the full k-points, this state lies 20 meV per Ti below the state without moments. The list leaves out further states, from +0.1 up."]}}